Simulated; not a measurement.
{"formula": "Ag4SiS4", "space_group": "C2", "property": "refractive index and optical absorption", "method": {"name": "r²SCAN by independent particles, moved to HSE06's gap, without excitons, local fields, phonons or spin–orbit coupling", "program": "dft", "known_error": "In our tests on 54 crystals with direct gaps over 1.2 eV, it missed the refractive index measured below the gap by 3% on average, while Abbe numbers were about a quarter too high, and absorption near the edge was often only half the measured."}, "notes": ["The onsets share the error of HSE06's gap. In our tests on 80 compounds of Cu or Ag, HSE06 missed the measured gap by 0.35 eV on average, and was usually too narrow.", "Coordinates of k are in the reciprocal axes of the conventional cell.", "The remaining notes are on the crystal's structure and ground state.", "r²SCAN puts Cu's and Ag's filled d levels too high, so such a compound's gap is typically 0.6 to 1.1 eV too narrow, and can close."], "caution": "Some of these results are doubtful; see the notes after them.", "structure": {"cell": {"a": 11.273, "b": 6.358, "c": 6.04, "beta": 121.05}, "sites": [["Ag", "2a", 0, 0, 0], ["Ag", "2b", 0, 0.4068, 0.5], ["Ag", "4c", 0.1456, 0.0233, 0.6143], ["Si", "2a", 0, 0.5085, 0], ["S", "4c", 0.1264, 0.6902, 0.3415], ["S", "4c", 0.1464, 0.3121, 0.9682]], "relaxed_in": "r²SCAN", "starting_structure": "a calculated one from the Alexandria database"}, "values": {"refractive_index_at_long_wavelengths": 2.64, "electronic_permittivity": 6.96, "refractive_index_at_589_nm": 2.98, "refractive_index_at_589_nm_by_polarisation": {"at 14° from a": 2.74, "at 17° from c": 3.1, "along b": 3.1}, "birefringence_at_long_wavelengths": 0.217, "birefringence_at_589_nm": 0.366, "abbe_number": null, "onset_of_direct_absorption_at_1_per_μm_eV": 2.14, "onset_above_band_gap_eV": 0.78, "onset_of_direct_absorption_at_10_per_μm_eV": 2.49, "direct_absorption_at_589_nm_per_μm": 0.97, "efficiency_of_an_ideal_solar_cell_0.5_μm_thick_by_direct_absorption_percent": 14.7}, "ground_state": {"method": "r²SCAN", "program": "dft", "energy_above_hull_meV_per_atom": 87, "magnetic_order": "none"}, "notes_on_the_results": {"notes": ["Every transition is moved up by 0.62 eV, which makes the least direct gap 1.78 eV, as in HSE06. The band gap in HSE06 is 1.35 eV, and without phonons nothing is absorbed between the two.", "The transition across r²SCAN's least direct gap, at the zone-boundary point k = (0.5, 0.5, −0.5), is weak: its Kane energy 2|p|²/m is 0.09 eV, as a mean over polarisations. The first transition at that point whose mean Kane energy is 1 eV or more lies 0.71 eV higher.", "Direct absorption that is under 1 per μm, but can still matter in a thick piece, begins at the least direct gap of 1.78 eV.", "Some polarisation reaches 1 per μm at 1.80 eV, and at 2.45 eV all of them do, a spread of 0.65 eV. The first polarisation lies along b and the last perpendicular to the bc plane, 90° apart.", "Up to 9 eV, the mean ε₂, smoothed by 0.1 eV, has peaks of 4.8 at 3.0 eV and 7.8 at 6.2 eV.", "Light of 589 nm lies above the direct gap, so the index there is the real part of a complex one, which we haven't tested and which can change fast with the wavelength. The mean index rises by 0.3710 from 656 to 486 nm, for an Abbe number of 5.4, which doesn't count, since the crystal absorbs at or near those wavelengths.", "Sunlight (AM1.5G) offers 34.5 mA/cm² above the band gap of 1.35 eV, of which a film 500 nm thick on a mirror, with no reflection at its front, absorbs 15.5 by direct transitions. With only the radiative loss of a perfect absorber with that gap, a film's efficiency would be 14.7%. With so indirect a gap a real film also absorbs with a phonon's help, as silicon does, and could be far more efficient."]}, "run_times": {"this_property": ["HSE06 single point with band energies (9 atoms, 75 k-points, bands at 7 k-points): 38 s on 16 vCPUs (AMD EPYC).", "r²SCAN single point with independent-particle optics (9 atoms, 180 k-points, 90-point k-mesh for the optics, 88 bands, k·p interpolation between the k-points): 53 s on 4 vCPUs (AMD EPYC).", "r²SCAN single point with independent-particle optics (9 atoms, 180 k-points, 1 k-point for the optics, 14 empty bands): 27 s on 4 vCPUs (AMD EPYC).", "Together these used 15 vCPU-minutes."]}}